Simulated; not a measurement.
{"formula": "Rh4Zn2InGa", "space_group": "P4/mmm", "property": "Bader charges", "method": {"name": "r²SCAN, with Bader's analysis of the density", "program": "our DFT code", "known_error": "In our tests on over 100 crystals, our DFT code's and VASP's mean charges of an element differed by 0.01 e in the median, and by about 0.3 e at most, in perchlorates, where our DFT code's match a calculation with all the electrons."}, "notes": ["A Bader charge is not an oxidation state: in a salt it's usually smaller, and in an alloy it also counts how the atoms share the space.", "Our own script averages the atoms' charges, and gives any maximum of the density on a bond between two like atoms of a non-metal or metalloid to those atoms.", "Electrons between the atoms, as in an electride, count as an atom's unless the density has a maximum there."], "structure": {"cell": {"a": 4.292, "c": 6.132}, "sites": [["Rh", "4i", 0, 0.5, 0.2376], ["Zn", "1a", 0, 0, 0], ["Zn", "1d", 0.5, 0.5, 0.5], ["In", "1b", 0, 0, 0.5], ["Ga", "1c", 0.5, 0.5, 0]], "relaxed_in": "r²SCAN", "starting_structure": "a calculated one from the Open Quantum Materials Database"}, "values": {"mean_charges_e": {"Rh": -0.58, "Zn": 0.48, "In": 0.73, "Ga": 0.63}, "mean_basin_volumes_Å3": {"Rh": 16.6, "Zn": 10.7, "In": 13.8, "Ga": 11.1}}, "ground_state": {"method": "r²SCAN", "program": "our DFT code", "energy_above_hull_meV_per_atom": 6, "magnetic_order": "none"}, "run_times": {"this_property": ["Our DFT code, r²SCAN single point with Bader charges (8 atoms, 768 k-points): 20 s on 4 vCPUs (AMD EPYC)."]}}